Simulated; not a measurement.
{"formula": "Na2CaNpO4", "space_group": "P2/m", "property": "refractive index and optical absorption", "method": {"name": "r²SCAN by independent particles, moved to HSE06's gap, without excitons, local fields, phonons or spin–orbit coupling", "program": "dft", "known_error": "We have no test on magnets, and in our tests on 54 other crystals with direct gaps over 1.2 eV, it missed the refractive index measured below the gap by 3% on average."}, "notes": ["Spin–orbit coupling, which is left out, splits a partly filled f shell, and may change the gap and this spectrum markedly.", "The onsets share the error of HSE06's gap. We have no test on such magnets, and in our tests on four magnetic dioxides of actinides HSE06 missed the measured gap by 0.3 eV on average.", "Coordinates of k are in the reciprocal axes of the conventional cell.", "The remaining notes are on the crystal's structure and ground state.", "A partly filled 5f shell has several states in r²SCAN, and a calculation can end in one that is up to 0.1 eV per atom above the lowest, with another gap and another ranking of the magnetic orders.", "The ground state's moments on neptunium are the spins alone, without the orbital moments that spin–orbit coupling brings. The real moments on neptunium, and their order, may be quite different, or they may vanish.", "r²SCAN puts the filled 5f levels of neptunium too high and the empty ones too low, so the real gap may be much wider than r²SCAN's, as it was by 1.5 to 2 eV in our tests of three dioxides.", "r²SCAN can choose the wrong magnetic order, or give one to a crystal that really has none."], "caution": "Some of these results are doubtful; see the notes after them.", "structure": {"cell": {"a": 5.814, "b": 3.48, "c": 5.921, "beta": 109.17}, "sites": [["Na", "1a", 0, 0, 0], ["Na", "1f", 0, 0.5, 0.5], ["Ca", "1e", 0.5, 0.5, 0], ["Np", "1g", 0.5, 0, 0.5], ["O", "2m", 0.2874, 0, 0.7434], ["O", "2n", 0.2807, 0.5, 0.2723]], "relaxed_in": "r²SCAN", "starting_structure": "a calculated one from the Alexandria database"}, "values": {"refractive_index_at_long_wavelengths": 1.83, "electronic_permittivity": 3.34, "refractive_index_at_589_nm": 1.87, "refractive_index_at_589_nm_by_polarisation": {"at 37° from a": 1.77, "at 17° from c": 1.89, "along b": 1.93}, "birefringence_at_long_wavelengths": 0.134, "birefringence_at_589_nm": 0.163, "abbe_number": 28, "onset_of_direct_absorption_at_1_per_μm_eV": 3.58, "onset_above_band_gap_eV": 0.51, "onset_of_direct_absorption_at_10_per_μm_eV": 3.67, "direct_absorption_at_589_nm_per_μm": 0, "efficiency_of_an_ideal_solar_cell_0.5_μm_thick_by_direct_absorption_percent": 1.1}, "ground_state": {"method": "r²SCAN", "program": "dft", "energy_above_hull_meV_per_atom": 8, "magnetic_order": "ferromagnetic", "kind_of_order_is_decided_in_this_method": false}, "notes_on_the_results": {"notes": ["Every transition is moved up by 1.96 eV, which makes the least direct gap 3.13 eV, as in HSE06. The band gap in HSE06 is 3.07 eV, and without phonons nothing is absorbed between the two.", "The transition across r²SCAN's least direct gap, at the zone-boundary point k = (0.5, 0, −0.5), is forbidden or nearly so: its Kane energy 2|p|²/m is under 0.01 eV. No transition at that point up to 3.0 eV higher has a mean Kane energy of 1 eV.", "Direct absorption that is under 1 per μm, but can still matter in a thick piece, begins at the least direct gap of 3.13 eV.", "Some polarisation reaches 1 per μm at 3.48 eV, and at 3.64 eV all of them do, a spread of 0.16 eV. The first polarisation lies at 9° from a and the last at 21° from c, 40° apart. In between, the strongest absorption falls back to 0.89 per μm, at 3.52 eV.", "Up to 10 eV, the mean ε₂, smoothed by 0.1 eV, has peaks of 1.2 at 3.8 eV and 4.2 at 8.4 eV.", "Sunlight (AM1.5G) offers 1.5 mA/cm² above the band gap of 3.07 eV, of which a film 500 nm thick on a mirror, with no reflection at its front, absorbs 0.4 by direct transitions. With only the radiative loss of a perfect absorber with that gap, a film's efficiency would be 1.1%. That is as uncertain as the absorption near the edge.", "The shift exceeds the gap that it corrects, so the strength of the absorption near the edge is uncertain. Where that absorption is strong, the index is uncertain too, even at long wavelengths. In a magnet one shift for all transitions is crude, and those within an ion's own shell, which colour many such crystals, are missing. With Np, spin–orbit coupling could lower the edge by anything from almost nothing to about 1.2 eV, and no value from this spectrum is corrected for that. If p, d or f levels of Np form a band edge, spin–orbit coupling mixes them, which can brighten a weak or forbidden transition, though not one that parity forbids, and can shrink the spread between polarisations. r²SCAN misplaces the f levels of Np, so the transitions from or to them are unreliable.", "The remaining notes are on the crystal's structure and ground state.", "The magnetic order is undecided, since the states that were compared may fill their orbitals differently."]}, "run_times": {"this_property": ["HSE06 single point with band energies, 2 runs (8 atoms, 54 k-points, bands at 6 k-points, spin-polarised): 2.1 to 3.9 min each on 16 vCPUs (Intel Xeon).", "PBEsol+U single point, 2 runs (8 atoms, 30 k-points, spin-polarised): 10 to 14 s each on 4 vCPUs (Intel Xeon).", "PBEsol+U search for the lowest filling of the orbitals (8 atoms, 30 k-points, spin-polarised, light settings): 98 s on 4 vCPUs (Intel Xeon).", "r²SCAN single point with independent-particle optics, 2 runs (8 atoms, 80 k-points, spin-polarised): 71 s (1 k-point for the optics, 28 empty bands) and 4.8 min (42 empty bands, k·p interpolation between the k-points) on 4 vCPUs (Intel Xeon).", "Together these used 2.1 vCPU-hours."]}}